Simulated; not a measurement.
{"formula": "CsAuSnSe3", "space_group": "C2/m", "property": "Bader charges", "method": {"name": "r²SCAN+rVV10, with Bader's analysis of the density", "program": "our DFT code", "known_error": "In our tests on over 100 crystals, our DFT code's and VASP's mean charges of an element differed by 0.01 e in the median, and by about 0.3 e at most, in perchlorates, where our DFT code's match a calculation with all the electrons."}, "notes": ["Sites are numbered by element in the order of the structure's list, and are given only where an element's atoms differ by 0.05 e or more.", "A Bader charge is not an oxidation state: in a salt it's usually smaller, and in an alloy it also counts how the atoms share the space.", "Our own script averages the atoms' charges, and gives any maximum of the density on a bond between two like atoms of a non-metal or metalloid to those atoms.", "The values leave out spin–orbit coupling.", "The remaining notes are on the crystal's structure and ground state.", "The gap in r²SCAN+rVV10 is typically 20 to 30% too narrow, by our tests."], "structure": {"cell": {"a": 14.27, "b": 7.828, "c": 7.651, "beta": 111.13}, "sites": [["Cs", "4i", 0.1538, 0, 0.7642], ["Au", "4g", 0, 0.2109, 0], ["Sn", "4i", 0.4199, 0, 0.623], ["Se", "4i", 0.3866, 0, 0.2665], ["Se", "8j", 0.1419, 0.2215, 0.2926]], "relaxed_in": "r²SCAN+rVV10", "starting_structure": "a calculated one from the Alexandria database"}, "values": {"mean_charges_e": {"Cs": 0.83, "Au": -0.11, "Sn": 1.26, "Se": -0.66}, "charges_of_unlike_sites_e": {"Se1": -0.79, "Se2": -0.6}, "mean_basin_volumes_Å3": {"Cs": 40.6, "Au": 29.3, "Sn": 20.5, "Se": 36.1}}, "ground_state": {"method": "r²SCAN+rVV10", "program": "our DFT code", "energy_above_hull_meV_per_atom": 18, "magnetic_order": "none"}, "run_times": {"this_property": ["Our DFT code, r²SCAN+rVV10 single point with Bader charges (12 atoms, 100 k-points): 10 s on 16 vCPUs (AMD EPYC)."]}}